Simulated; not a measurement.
{"formula": "Y5Zn2Al", "space_group": "I4/mcm", "property": "electric field gradients and quadrupole couplings", "method": {"name": "r²SCAN", "program": "dft", "known_error": "In our tests on 74 crystals, none a known magnet or with a U, 83 quadrupole couplings lay typically 10% from the measured ones, but small ones can be far off, and in four salts with nearly degenerate d orbitals Fe's Mössbauer splittings were mostly 1.6 to 3 times too large."}, "notes": ["The gradients are those of the magnetic state, whose order, uneven filling of the orbitals or slight distortion can give a site a gradient or an asymmetry that the structure's symmetry forbids."], "caution": "Some of these results are doubtful; see the notes after them.", "values": {"sites": null}, "structure": {"cell": {"a": 7.959, "c": 13.122}, "sites": [["Y", "4c", 0, 0, 0], ["Y", "16l", 0.1621, 0.6621, 0.1466], ["Zn", "8h", 0.3722, 0.8722, 0], ["Al", "4a", 0, 0, 0.25]], "relaxed_in": "r²SCAN", "starting_structure": "a calculated one from the Alexandria database"}, "ground_state": {"method": "r²SCAN", "program": "dft", "energy_above_hull_meV_per_atom": 23, "magnetic_order": "ferromagnetic", "kind_of_order_is_decided_in_this_method": false}, "notes_on_the_results": {"notes": ["The gradients are for atoms at rest. Vzz is the tensor's principal value of largest size, in 10²¹ V/m², and η its asymmetry. C_Q is the size of eQVzz/h, for ²⁷Al, which has spin 5/2 and Q = +146.6 mb (Stone, IAEA, INDC(NDS)-0833, 2021). A site's number counts its element's sites in the structure's order. None is given as a value, since a gradient at Al didn't settle.", "The gradient at Al didn't settle, since its Vzz of about −0.45 changes by 0.37 on a coarser mesh of k-points.", "Vzz at other sites: Y1 +1.88, Y2 +3.06, Zn +3.06. Vzz at Y2 is unsure, since it changes much with the k-points.", "At another element's site that isn't called unsure, a coarser mesh of k-points may change the gradient by up to a quarter, or by 0.04 × 10²¹ V/m² where it is small.", "The remaining notes are on the crystal's structure and ground state.", "The magnetic order is undecided, since a rougher run with opposed spins, which are slight within the atomic spheres, ended near or below parallel spins and wasn't followed up. DFT often gives a metal weak moments that the real one lacks, so this one's may not be real."]}, "run_times": {"this_property": ["r²SCAN single point with electric field gradients, 2 runs (16 atoms, spin-polarised): 48 s (245 k-points) and 78 s (8×8×8 k-mesh) on 16 vCPUs (AMD EPYC)."]}}